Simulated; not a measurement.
{"formula": "Bi2CuO4", "space_group": "P4/ncc", "property": "lattice thermal conductivity", "of": {"temperature_K": 600}, "method": {"name": "the phonons' Boltzmann equation with three-phonon, four-phonon and isotope scattering but none by spins, and wave-like tunnelling between branches, on forces from r²SCAN", "program": "The DFT code, phono3py 4.13 and FourPhonon 1.3, with our own scripts for the force constants"}, "notes": ["The conductivity is a mean over directions, for the perfect lattice as it is at 0 K, whether or not that survives to this temperature.", "The force constants were fitted to the forces in 50 randomly displaced supercells, with Born charges found by perturbation theory with PBEsol+U, on the crystal as relaxed in that.", "The forces are those of its antiferromagnetic order at 0 K. Heat that the spins carry is left out, and so is their scattering of phonons. In our test at 300 K, MnF₂, MnO and MnTe, and NiO and Fe₂O₃ with a U, came out at 0.7 to 1.4 times their measured conductivities, but Cr₂O₃ at 3.4 times.", "The strongest bonds set the cubic forces' share, which says little of a loosely held atom.", "The carriers' medians are weighted by the heat that each mode carries, and that of the free path needn't be the product of the other two. These medians follow whichever modes still carry the heat, so more scattering can raise them.", "Branches are counted from the lowest at each wavevector.", "The phonons' mesh has 225 wavevectors, and a listed mode's share of the heat is that of all its equivalent wavevectors together. The modes nearest Γ also stand for the longer waves that the mesh misses, so their shares, and those of the lowest frequencies, depend on the mesh.", "Tunnelling between branches is in the conductivity, and is left out of the shares of the heat and of the medians. Tunnelling isn't calculated again for any figure in grains, with one isotope or without four-phonon scattering.", "The grains' walls are taken to scatter every phonon.", "The heat capacity and the diffusivity too are the vibrations' alone.", "Wavevectors q are in the reciprocal axes of the conventional cell.", "The vibrations are calculated without spin–orbit coupling, which can shift them with such heavy atoms.", "The remaining notes are on the crystal's structure and ground state.", "r²SCAN can choose the wrong magnetic order, or give one to a crystal that really has none."], "caution": "Some of these results are doubtful; see the notes after them.", "values": {"conductivity_W_per_m_K": 2.5, "conductivity_by_axis_W_per_m_K": {"a": 2.4, "b": 2.4, "c": 2.8}, "isotopically_pure_conductivity_W_per_m_K": 2.5, "conductivity_in_100_nm_grains_W_per_m_K": 2.0, "lattice_thermal_diffusivity_mm2_per_s": 0.96, "isochoric_heat_capacity_MJ_per_m3_K": 2.61, "heat_carriers": {"median_free_path_nm": 25, "median_speed_km_per_s": 1.8, "median_lifetime_ps": 13, "percent_of_heat_capacity_that_carries_half_the_heat": 0.82}, "frequency_below_which_heat_is_carried_cm-1": {"50%": 36, "90%": 130}, "percent_of_heat_by_frequency_cm-1": {"0 to 50": 71, "50 to 100": 17, "100 to 150": 3, "150 to 200": 2, "200 to 250": 1, "250 to 300": 2, "over 300": 4}, "percent_of_heat_by_branch": {"1": 24, "2": 25, "3": 16, "4": 6, "5": 2, "6": 2, "7 to 84": 24}, "modes_that_carry_the_most_heat": [{"branch": 2, "at": "q = (1/5, 0, 1/9)", "equivalent_wavevectors": 8, "frequency_cm-1": 23, "speed_km_per_s": 2.5, "lifetime_ps": 31, "percent_of_heat": 5.0}, {"branch": 3, "at": "q = (1/5, 0, 1/9)", "equivalent_wavevectors": 8, "frequency_cm-1": 31, "speed_km_per_s": 2.9, "lifetime_ps": 20, "percent_of_heat": 4.7}, {"branch": 2, "at": "q = (1/5, 0, 0)", "equivalent_wavevectors": 4, "frequency_cm-1": 21, "speed_km_per_s": 2.6, "lifetime_ps": 35, "percent_of_heat": 4.1}, {"branch": 3, "at": "q = (1/5, 0, 0)", "equivalent_wavevectors": 4, "frequency_cm-1": 26, "speed_km_per_s": 3.2, "lifetime_ps": 18, "percent_of_heat": 3.2}, {"branch": 1, "at": "q = (1/5, 0, 0)", "equivalent_wavevectors": 4, "frequency_cm-1": 12, "speed_km_per_s": 1.5, "lifetime_ps": 81, "percent_of_heat": 3.2}, {"branch": 3, "at": "q = (0, 0, 1/9)", "equivalent_wavevectors": 2, "frequency_cm-1": 22, "speed_km_per_s": 3.4, "lifetime_ps": 42, "percent_of_heat": 3.1}, {"branch": 1, "at": "q = (1/5, 0, 1/9)", "equivalent_wavevectors": 8, "frequency_cm-1": 20, "speed_km_per_s": 1.9, "lifetime_ps": 27, "percent_of_heat": 2.7}, {"branch": 4, "at": "q = (1/5, 1/5, 1/9)", "equivalent_wavevectors": 8, "frequency_cm-1": 44, "speed_km_per_s": 2.8, "lifetime_ps": 13, "percent_of_heat": 2.5}], "heat_capacity_weighted_anharmonic_linewidth_percent_of_frequency": 5.6, "cubic_forces_at_classical_thermal_displacements_percent_of_harmonic": 24, "four_phonon_percent_of_heat_carrying_phonons_scattering": 13, "tunnelling_percent_of_conductivity": 19}, "structure": {"origin_choice": 2, "cell": {"a": 8.497, "c": 5.849}, "sites": [["Bi", "8f", 0.0815, 0.9185, 0.25], ["Cu", "4c", 0.25, 0.25, 0.0772], ["O", "16g", 0.0488, 0.1439, 0.0895]], "relaxed_in": "r²SCAN", "starting_structure": "a measured one from the Crystallography Open Database"}, "ground_state": {"method": "r²SCAN", "program": "dft", "energy_above_hull_meV_per_atom": 0, "magnetic_order": "antiferromagnetic"}, "notes_on_the_results": {"notes": ["The conductivity would be 13% higher without four-phonon scattering, and unchanged in the relaxation-time approximation.", "Our own correction for the longest sound waves, which phono3py's mesh samples poorly, gives 12% of the conductivity.", "At 600 K its phonons are strongly damped. Heat then also shifts their frequencies, which is left out, and can change the value by a third or more.", "A separate calculation of its harmonic spectrum, by frozen waves, found no imaginary mode at its own wavevectors.", "The remaining notes are on the crystal's structure and ground state.", "Without a U, the gap in r²SCAN of a compound with moments on an open d shell can be several times too narrow."], "on_the_method": {"known_error": "In our test of r²SCAN near 300 K on 7 crystals with such strongly damped phonons, it was typically a factor of 1.4 from the measured value, and mostly too low. None of those was a metal or a magnet, or held hydrogen."}}, "run_times": {"this_property": ["Drawing of randomly displaced supercells: 3 s on 4 vCPUs (Intel Xeon).", "r²SCAN single point, 54 runs (spin-polarised): from 1.7 min (112 atoms, 4 k-points) to 13 min (140 atoms, 6 k-points) on 16 vCPUs, summing to 4.0 h.", "PBEsol+U single point, 2 runs (28 atoms, 24 k-points, spin-polarised): 91 s to 1.9 min each on 4 vCPUs (Intel Xeon).", "PBEsol+U single point (28 atoms, 175 k-points, spin-polarised): 76 s on 16 vCPUs (Intel Xeon).", "PBEsol+U search for the lowest filling of the orbitals (28 atoms, 8 k-points, spin-polarised, light settings): 82 s on 4 vCPUs (Intel Xeon).", "PBEsol+U relaxation (28 atoms, 24 k-points, spin-polarised, 7 steps): 2.4 min on 16 vCPUs (Intel Xeon).", "PBEsol+U single point with band energies, 3 runs (28 atoms, 175 k-points, spin-polarised): from 59 s (bands at 66 k-points) to 1.7 min (bands at 12 k-points) on 16 vCPUs (AMD EPYC), summing to 3.6 min.", "PBEsol+U DFPT permittivity and Born charges with their ground state (28 atoms, 54 k-points, 96-point k-mesh for the field's response in a reduced basis, spin-polarised): 14 min on 16 vCPUs (Intel Xeon).", "phono3py and FourPhonon, phonon Boltzmann transport with three-phonon scattering and randomly sampled four-phonon processes, after a fit of force constants to given forces (28 atoms, 225 three-phonon q-points): 4.6 min on 16 vCPUs (Intel Xeon).", "Together these used 71 vCPU-hours."]}}